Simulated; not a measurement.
{"formula": "LaPdAu4", "space_group": "P-6m2", "property": "phonon-limited electrical resistivity", "method": {"name": "Harmonic phonons and their coupling to the electrons by linear response in r²SCAN, without spin–orbit coupling, and then the Boltzmann equation, whose result our own script scales to the converged plasma energy", "program": "dft", "known_error": "In our tests it gave 0.35 to 1.6 times the measured resistivities of 37 compounds, and typically 0.85 times."}, "notes": ["The mesh of phonons stands for a supercell 14 Å wide. The electrons' smearing of 0.4 eV, with which the phonons were calculated, can hide a weak charge-density wave. For the sums over the Fermi surface, the phonons and their coupling were interpolated onto a much denser mesh.", "The resistivity that is given without an axis is the inverse of the conductivity's mean over directions, the mean free path is a mean too, and the plasma energy a root mean square.", "Spin–orbit coupling is left out, which may matter with Au.", "In our tests on 20 superconductors, λ in r²SCAN was typically 1.5 times the value inferred from experiment."], "structure": {"cell": {"a": 5.529, "c": 4.638}, "sites": [["La", "1a", 0, 0, 0], ["Pd", "1c", "1/3", "2/3", 0], ["Au", "1e", "2/3", "1/3", 0], ["Au", "3k", 0.4989, 0.5011, 0.5]], "relaxed_in": "r²SCAN", "starting_structure": "a calculated one, made by putting other elements into a structure from the Materials Project or the Crystallography Open Database and relaxing it with the learned potential PET-OMat"}, "values": {"resistivity_300K_microohm_cm": 35, "resistivity_by_axis_300K_microohm_cm": {"a": 56, "c": 19}, "resistivity_rise_300K_percent_per_K": 0.34, "resistivity_77K_microohm_cm": 8.2, "resistivity_of_8nm_wire_along_best_of_three_axes_300K_microohm_cm": 27, "current_weighted_mean_free_path_300K_nm": 4.6, "drude_lifetime_300K_fs": 6.5, "electronic_thermal_conductivity_by_wiedemann_franz_300K_W_per_m_K": 21, "plasma_energy_eV": 4.7, "plasma_energy_by_axis_eV": {"a": 3.8, "c": 6.0}, "root_mean_square_fermi_speed_1e6_m_per_s": 0.62, "states_of_both_spins_at_fermi_level_per_eV_per_atom": 0.44, "electron_phonon_coupling_lambda": 0.65, "transport_electron_phonon_coupling": 0.64, "phonon_energy_below_which_half_of_the_transport_coupling_lies_meV": 4.5, "phonon_energy_below_which_half_of_the_resistivity_at_77K_lies_meV": 4.2}, "ground_state": {"method": "r²SCAN", "program": "dft", "energy_above_hull_meV_per_atom": 60, "magnetic_order": "none"}, "notes_on_the_results": {"notes": ["In μΩ cm, the resistivity is 1207 times the transport coupling, λ_tr, over the square of the plasma energy in eV, times 0.99 for how fully 300 K excites the phonons, and times 0.98 for the rest: the current favours the states that scatter least, and the bands change within kT of the Fermi level. The rise with temperature and the value at 77 K are by Ziman's formula, which at 77 K lay 10 to 80% above the full Boltzmann equation in our tests.", "The wire is a square one along c, the best of three directions at right angles, whose walls scatter every electron diffusely. Wires in other directions may differ: in our two tests on cubic metals, they gave up to 7% more in NiAl, and about twice as much in ReO₃.", "The mean free path isn't scaled to the converged plasma energy, and its convergence with the mesh for the Fermi surface wasn't checked. With an eighth of the points on the mesh for the Fermi surface, the resistivity comes out within 1%, and the wire's differs by 1%. The full mesh's density of states is within 3% of the converged one. There were 2 runs, in which the phonons' mesh, the k-points and the Fermi surface's mesh stood for supercells of the following widths. At 11, 33 and 88 Å, the softest phonons depended much on their interpolation, and λ was 0.68. The run at 14, 28 and 93 Å gave this result. At q = (0, 0, 0.5) and q = (0.5, 0, 0.5) in the reciprocal axes of the cell that is given, where a distortion would double the primitive cell, the phonons are merely interpolated, so an instability there could be missed."]}, "run_times": {"this_property": ["r²SCAN single point, 2 runs (6 atoms): 7 s (80 k-points) and 19 s (891 k-points) on 4 vCPUs (Intel Xeon).", "r²SCAN relaxation (6 atoms, 392 k-points, 4 steps): 31 s on 4 vCPUs (Intel Xeon).", "r²SCAN DFPT electron–phonon coupling with its ground state, Boltzmann resistivity and Eliashberg equations (6 atoms, 324 k-points, 12-point q-mesh, 6,144-point fine k- and q-mesh): 16 min on 16 vCPUs (Intel Xeon).", "r²SCAN DFPT electron–phonon coupling with its ground state, Boltzmann resistivity and Eliashberg equations (6 atoms, 6×6×6 k-mesh, 3×3×3 q-mesh, 20×20×20 fine k- and q-mesh): 6.7 min on 60 vCPUs (Intel Xeon).", "Together these used 11 vCPU-hours."]}}